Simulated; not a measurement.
{"material": "rutile TiO₂ with 2 In for Ti and 1 Mo for Ti in 16 formula units, in the lowest arrangement found, stress-free", "wanted": "its permittivity, soft modes and gap, as a capacitor's dielectric", "series": ["rutile TiO₂ with 2 In for Ti in 16 formula units, made neutral, in the lowest arrangement found, stress-free: what makes it neutral changes", "rutile TiO₂ with n times 2 In for Ti and 1 Mo for Ti, in the lowest arrangement found, stress-free: the share changes", "rutile TiO₂ with 2 M for Ti and 1 Mo for Ti in 16 formula units, in the lowest arrangement found, stress-free: M changes", "rutile TiO₂ with 2 In for Ti and 1 M for Ti in 16 formula units, in the lowest arrangement found, stress-free: M changes"], "method": "Plane-wave PAW DFT in VASP 6.6.1 (a patched build, r10), at 0 K and without spin, in a neutral periodic cell, Ti₁₃In₂MoO₃₂. It has a cutoff of 600 eV, mostly the GW potentials, a correction for Pulay stress, and 8 k-points, moved a quarter of a step off Γ. The learned potential PET-MAD relaxed all 27 distinct arrangements of the added and missing atoms. It then searched for distortions from 201 shaken starts, and PBEsol relaxed its lowest 6 minima and went on from the lowest. The arrangements had two searches, of which the second and longer favoured symmetric ones, and replaced the first only if PBEsol put it 3 meV per formula unit lower. As the cell repeats, its added In and Mo atoms form endless rows of sites under 4.7 Å apart. Each functional relaxed the atoms and the lattice itself, and went on downhill wherever a vibration at Γ was unstable, alone or with a strain, whose stiffness was taken from the learned potential. So only distortions with this cell's period were tried. Force constants are by central differences: along all 141 directions in PBEsol, and along the soft and polar ones (16 in r²SCAN+rVV10 and 24 in the LDA) in the others, with PBEsol's between the rest. Optical permittivities and Born charges are by perturbation theory, which VASP doesn't have for meta-GGAs. So each permittivity that is labelled r²SCAN+rVV10 has that functional's structure and forces, but PBEsol's optical part and Born charges on that structure. For fields of 1 MV/cm, the atoms are relaxed at fixed strain under the field's forces on their zero-field Born charges, with the symmetry that the field leaves. Gaps are on a finer mesh through Γ. A hybrid's is for the r²SCAN+rVV10 structure, as PBEsol's gap there plus the hybrid's change from it on a coarse mesh. The dielectric-dependent hybrid is PBE0 with its share of exact exchange set to 1 over PBEsol's mean optical permittivity there.", "definitions": "Permittivities are relative and at fixed strain, for one domain with classical ions at 0 K, and have no part from moving walls, hopping defects or carriers. a, b and c are the conventional axes of the ideal rutile structure, as this cell deforms them. Where it shears them, values along a, b and c are along the three perpendicular directions that lie nearest to them. A mean is a third of the trace. A numerical range is for every force constant being 0.1 eV/Å² stiffer or softer, and a permittivity is given as over a value where a direction that carries a dipole is too flat to resolve. The permittivity between two fields is the change in electric displacement over the change in field, each applied to the relaxed cell. An axis's soft mode is the lowest transverse vibration that gives at least a tenth of the ions' permittivity along it, or else the one that gives most. Where several give about a tenth, a slight change in the forces can change which that is. A negative frequency is an imaginary one. A polar distortion is one that allows a polarisation which the ions on their ideal sites wouldn't, and may be only a dopant's off-centring. Shifts are from the nearest ideal sites, less the anions' mean shift. Their polarisation has no part from the electrons, and includes that of the atoms that move around a dopant or vacancy, which isn't ferroelectricity. Space groups hold within 0.012 Å, and coordinations are Hoppe's effective ones. A cell's framework is the bonds of the cations on Ti's sites, up to 1.3 times each one's mean length. The cell counts as its phase while it keeps most of the ideal framework's bonds, gains few others, and keeps roughly its shape, so it may be tilted, distorted, or rebuilt around a dopant.", "known_errors": ["Against measurements, where the first method is judged by marks that were set beforehand. In these checks alone, a cell with any polar distortion counts as having a 1/ε of 0, since none of the measured crystals is ferroelectric.", "1/ε of rutile, anatase, SnO₂ and GeO₂ at room temperature, in r²SCAN+rVV10, PBEsol and the LDA: 7 values are off by a mean 27%, 31% and 21%, or with signs −23%, −31% and −19% (mark 20%). That misses.", "1/ε of rutile, titanates and BaZrO₃ under 50 K, in r²SCAN+rVV10, PBEsol and the LDA: 6 values are off by a mean 32%, 49% and 31%, or with signs −27%, −49% and −2.7% (mark 20%). That misses.", "1/ε between undoped oxides or their axes, in r²SCAN+rVV10, PBEsol and the LDA: 20 changes are off by 23%, 24% and 26% of their mean size (mark 50%); the sign is right in 20, 20 and 20 of 20 (mark 80%). That passes. Scored again afterwards, with each polar cell's own permittivity: 20 changes are off by 24%, 26% and 26% of their mean size; the sign is right in 20, 19 and 20 of 20.", "1/ε with doping or alloying, in rutile, perovskites and MgO, where Al in rutile has only a sign, in r²SCAN+rVV10, PBEsol and the LDA: 7 changes are off by 132%, 122% and 136% of their mean size (mark 50%); the sign is right in 8, 5 and 7 of 10 (mark 80%). That misses. Scored again afterwards, with each polar cell's own permittivity: 7 changes are off by 62%, 72% and 63% of their mean size; the sign is right in 8, 6 and 7 of 10.", "SrTiO₃'s permittivity between ±1 MV/cm at room temperature, from a fit that is probably extrapolated, and which of two directions in rutile a field lowers more, in r²SCAN+rVV10, PBEsol and the LDA: 1 value is off by 39%, 54% and 17%, or with signs 39%, 54% and 17% (mark 30%); the sign is right in 1, 1 and 1 of 1 (mark 100%). That misses.", "Undoped oxides' soft modes at room temperature, in r²SCAN+rVV10, PBEsol and the LDA: 11 values are off by a mean 17%, 27% and 15%, or with signs −14%, −27% and −9% (mark 15%). That misses.", "Undoped oxides' lattice constants at room temperature, in r²SCAN+rVV10, PBEsol and the LDA: 12 values are off by a mean 0.2%, 0.3% and 1.2%, or with signs −0.2%, −0.3% and −1.2% (mark 0.5%). That passes.", "Undoped oxides' optical permittivity, which for the first method is PBEsol's on its structure, in r²SCAN+rVV10, PBEsol and the LDA: 7 values are off by a mean 15%, 16% and 15%, or with signs 15%, 16% and 15% (mark 10%). That misses.", "Undoped oxides' gaps, mostly optical ones, in HSE06, the dielectric-dependent hybrid, r²SCAN+rVV10, PBEsol and the LDA: 18 values are off by a mean 8%, 6%, 29%, 42% and 40%, or with signs −2.6%, 3.0%, −29%, −42% and −40% (mark 10%); 11 changes are off by 38%, 20%, 38%, 48% and 43% of their mean size (mark 50%); the sign is right in 10, 11, 10, 9 and 10 of 11 (mark 80%). That passes.", "Undoped rutile TiO₂ is much too soft here. Its permittivity in r²SCAN+rVV10 is about 270 along a and 440 along c, against a measured 90 and 167 at room temperature, and 115 and 251 at 4 K (Samara and Peercy). So it probably turns polar too readily with strain or dopants. In PBEsol even the stress-free crystal distorts, by its vibration at (½, ½, ¼), which the real one doesn't.", "A ferroelectric cell's permittivity is that of one frozen domain. So a dopant or strain that makes it more polar can lower it here, and yet raise it at room temperature, by bringing the Curie point nearer. No such permittivity has a check against measurements.", "A finer k-mesh moved a soft mode's force constant by up to 0.1 eV/Å² in rutile, anatase and SrTiO₃, which is about 3% of a permittivity of 100, and 30% of one of 1,000. Equivalent axes can differ by as much. Four cases were repeated whole on finer meshes, which moved their gaps by under 1%.", "In the first 63 repeats in Quantum ESPRESSO, with other potentials, PBEsol's 1/ε differed by a median 3%. Soft crystals differed more: KTaO₃'s permittivity was about 330 here and 2,500 there, and BaO's 109 and 75.", "A doped cell is one arrangement, and not an average over them. So the arrangement, and the cell's shape, can decide the sign of a change, and of a trend with the share.", "The learned potential slightly favours polar forms. Of the first 135 cells that were searched again from another seed, two ended lower, by 1 and 4 meV per formula unit. "], "static_permittivity_along_a_b_c": {"r²SCAN+rVV10": [86.5, 86.9, 181], "PBEsol": [89.6, 90.5, 214], "LDA": [87.3, 92.2, 193]}, "mean_static_permittivity": {"r²SCAN+rVV10": 118, "PBEsol": 131, "LDA": 124}, "principal_static_permittivities": {"r²SCAN+rVV10": [52.3, 116, 186], "PBEsol": [50.7, 122, 221], "LDA": [67.5, 110, 196]}, "optical_permittivity_along_a_b_c": {"PBEsol on the r²SCAN+rVV10 structure": [6.75, 6.72, 7.79], "PBEsol": [6.66, 6.63, 7.74], "LDA": [6.92, 6.9, 7.95]}, "along c (the most polarisable axis in PBEsol)": {"static_permittivity's_numerical_range": {"r²SCAN+rVV10": [168, 197], "PBEsol": [195, 237], "LDA": [181, 208]}, "permittivity_between_fields_of_±1_MV_per_cm": {"r²SCAN+rVV10": 170, "PBEsol": 195, "LDA": 189}, "polarisation_gained_in_each_field_uC_per_cm2": {"r²SCAN+rVV10": [14.48, 15.43], "PBEsol": [16.22, 18.15], "LDA": [15.9, 17.37]}, "energy_stored_in_each_field_J_per_cm3": {"r²SCAN+rVV10": [6.98, 7.53], "PBEsol": [7.74, 8.7], "LDA": [7.79, 8.66]}}, "soft_mode_along_a_b_c_per_cm": {"r²SCAN+rVV10": [87, 87, 76], "PBEsol": [81, 125, 64], "LDA": [140, 128, 77]}, "its_share_of_the_ions'_permittivity": {"r²SCAN+rVV10": [0.11, 0.1, 0.35], "PBEsol": [0.14, 0.18, 0.18], "LDA": [0.22, 0.18, 0.33]}, "the_cell's_lowest_and_highest_optical_vibration_per_cm": {"PBEsol": [64, 839]}, "gap_eV": {"r²SCAN+rVV10": 2.07, "PBEsol": 1.79, "LDA": 1.64, "HSE06": 3.11, "dielectric-dependent hybrid": 2.95}, "dielectric-dependent_hybrid's_share_of_exact_exchange": 0.141, "space_group": {"r²SCAN+rVV10": "P1, whose arrangement is itself polar", "PBEsol": "P1, whose arrangement is itself polar", "LDA": "P1, whose arrangement is itself polar"}, "a_b_c_A": {"r²SCAN+rVV10": [4.63, 4.643, 3.001], "PBEsol": [4.643, 4.655, 2.992], "LDA": [4.594, 4.61, 2.966]}, "angles_deg": {"r²SCAN+rVV10": [90.1, 89.9, 90.9], "PBEsol": [90.2, 89.9, 90.9], "LDA": [90.1, 90.0, 90.6]}, "volume_per_formula_unit_A3": {"r²SCAN+rVV10": 32.26, "PBEsol": 32.33, "LDA": 31.41}, "mean_polar_shift_of_Ti_along_a_b_c_A": {"r²SCAN+rVV10": [-0.024, 0.036, 0.039], "PBEsol": [-0.028, 0.04, 0.044], "LDA": [-0.02, 0.028, 0.031]}, "polarisation_of_the_ions'_shifts_by_formal_charges_uC_per_cm2": {"r²SCAN+rVV10": 11.5, "PBEsol": 12.7, "LDA": 9.5}, "what_explains_them_in_r²SCAN+rVV10": {"by_element": {"Ti": {"mean_bond_A": 1.946, "shortest_bond_A": 1.833, "coordination": 5.7, "largest_shift_A": 0.19, "mean_PBEsol_born_charge_along_a_b_c_e": [5.9, 5.89, 7.13]}, "In": {"mean_bond_A": 2.127, "shortest_bond_A": 2.101, "coordination": 6.0, "largest_shift_A": 0.08, "mean_PBEsol_born_charge_along_a_b_c_e": [3.93, 3.89, 3.96]}, "Mo": {"mean_bond_A": 1.885, "shortest_bond_A": 1.813, "coordination": 5.4, "largest_shift_A": 0.16, "mean_PBEsol_born_charge_along_a_b_c_e": [7.27, 7.15, 8.23]}, "O": {"largest_shift_A": 0.22, "mean_PBEsol_born_charge_along_a_b_c_e": [-2.87, -2.86, -3.4]}}, "framework's_bonds": {"ideal": 96, "lost": 0, "new": 0}, "valence_edge": {"over_the_mean_potential_at_the_oxygen_cores_eV": 122.8, "elements'_shares": {"O": 0.98}}, "conduction_edge": {"over_the_mean_potential_at_the_oxygen_cores_eV": 124.87, "elements'_shares": {"Mo": 0.45, "Ti": 0.33, "O": 0.21}}}, "changes": {"from": "rutile TiO₂, stress-free", "1000 over the mean static permittivity": {"r²SCAN+rVV10": 5.4, "PBEsol": 5.5, "LDA": 3.9, "methods_agree_on_the_sign": "yes"}, "the permittivity between fields of ±1 MV/cm along the most polarisable axis": {"r²SCAN+rVV10": -134.0, "PBEsol": -220.0, "LDA": -83.0, "methods_agree_on_the_sign": "yes"}, "the gap, in eV": {"r²SCAN+rVV10": -0.14, "PBEsol": -0.08, "LDA": -0.2, "HSE06": -0.29, "dielectric-dependent hybrid": -0.05, "methods_agree_on_the_sign": "yes"}}, "r²SCAN+rVV10_structure": {"cell_A": [[4.599, 4.601, 6.0], [4.591, 4.616, -6.006], [-4.668, 4.685, -6.012]], "fractional_positions": {"Ti": "0.1481 0.3669 0.0122; 0.0066 0.9925 0.9881; 0.3821 0.1103 0.0198; 0.1280 0.8712 0.5185; 0.0122 0.4932 0.5124; 0.2564 0.2510 0.5096; 0.6187 0.3804 0.4763; 0.4934 0.9976 0.5069; 0.8704 0.1264 0.4917; 0.2488 0.7463 0.9930; 0.6305 0.8716 0.0185; 0.5133 0.5004 0.0048; 0.7528 0.7366 0.5096", "In": "0.3715 0.6262 0.4968; 0.8789 0.6327 0.0008", "Mo": "0.7635 0.2468 0.9952", "O": "0.0953 0.0971 0.5038; 0.2251 0.2791 0.6974; 0.4713 0.0255 0.6925; 0.0377 0.4686 0.3214; 0.1118 0.5947 0.9925; 0.2718 0.2279 0.2983; 0.1482 0.1534 0.9971; 0.3514 0.3448 0.0019; 0.5953 0.1030 0.9993; 0.0241 0.9718 0.8005; 0.2817 0.7212 0.8057; 0.1340 0.6608 0.5018; 0.3299 0.8697 0.4882; 0.5411 0.4633 0.8223; 0.2098 0.7827 0.1745; 0.4116 0.3839 0.5021; 0.6092 0.5916 0.4934; 0.7693 0.2311 0.8025; 0.4702 0.5283 0.1908; 0.6513 0.1533 0.4957; 0.8471 0.3451 0.5015; 0.7271 0.2771 0.1960; 0.9592 0.0360 0.1970; 0.7073 0.7816 0.6784; 0.9690 0.5272 0.6967; 0.5203 0.9728 0.2979; 0.4001 0.9051 0.9967; 0.7745 0.7267 0.3005; 0.6391 0.6572 0.0035; 0.8374 0.8762 0.9939; 0.9039 0.3886 0.0005; 0.8996 0.9047 0.5014"}}, "run_times": ["a search with the learned potential PET-MAD, 3 runs (48 atoms): 198 to 463 s each on 16 vCPUs (AMD EPYC).", "a search with the learned potential PET-MAD, 3 runs (48 atoms): 257 to 417 s each on 32 vCPUs (AMD EPYC).", "PBEsol relaxation in VASP, 24 runs (48 atoms): 191 to 1,717 s each on 32 vCPUs (AMD EPYC, Intel Xeon).", "PBEsol forces on displaced atoms in VASP, 30 runs (48 atoms): 1,829 to 6,468 s each on 32 vCPUs (AMD EPYC, Intel Xeon).", "r²SCAN+rVV10 relaxation in VASP, 4 runs (48 atoms): 653 to 1,938 s each on 32 vCPUs (AMD EPYC).", "PBEsol permittivity and Born charges by perturbation theory in VASP, 3 runs (48 atoms): 1,803 to 3,834 s each on 32 vCPUs (AMD EPYC, Intel Xeon).", "r²SCAN+rVV10 forces on displaced atoms in VASP, 13 runs (48 atoms): 1,075 to 3,644 s each on 32 vCPUs (AMD EPYC, Intel Xeon).", "r²SCAN+rVV10 relaxation under constant forces in VASP, 6 runs (48 atoms): 1,753 to 5,505 s each on 32 vCPUs (AMD EPYC, Intel Xeon).", "r²SCAN+rVV10 levels on a fine mesh in VASP (48 atoms): 1,753 s on 32 vCPUs (AMD EPYC).", "PBEsol relaxation under constant forces in VASP, 4 runs (48 atoms): 574 to 1,384 s each on 32 vCPUs (AMD EPYC, Intel Xeon).", "PBEsol levels on a fine mesh in VASP, 4 runs (48 atoms): 827 to 1,219 s each on 32 vCPUs (AMD EPYC, Intel Xeon).", "LDA relaxation in VASP, 3 runs (48 atoms): 258 to 1,242 s each on 32 vCPUs (AMD EPYC, Intel Xeon).", "LDA forces on displaced atoms in VASP, 8 runs (48 atoms): 277 to 2,624 s each on 32 vCPUs (AMD EPYC, Intel Xeon).", "LDA permittivity and Born charges by perturbation theory in VASP (48 atoms): 3,302 s on 32 vCPUs (AMD EPYC).", "LDA relaxation under constant forces in VASP, 5 runs (48 atoms): 763 to 1,335 s each on 32 vCPUs (AMD EPYC).", "LDA levels on a fine mesh in VASP (48 atoms): 1,173 s on 32 vCPUs (AMD EPYC).", "HSE06 single point in VASP, 3 runs (48 atoms): 1,625 to 2,161 s each on 32 vCPUs (AMD EPYC).", "dielectric-dependent hybrid single point in VASP (48 atoms): 2,350 s on 32 vCPUs (AMD EPYC)."]}